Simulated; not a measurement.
{"material": "amorphous SiO₂/largely crystalline HfO₂ with an oxide layer of Pa", "family": "dipole layers between amorphous silica and largely crystalline hafnia", "design": {"dopant": "Pa", "codopant": null, "share": 50}, "added_cations_1e14_per_cm2": {"Pa": 7.26}, "method": "Learned potentials made this structure. NEP89 quenched the two films, and PET-MAD relaxed them, and then, with every mass set to 25 u, melted the middle of the stack at 5000 K, held it at 3200 K for 4.5 ps, cooled it to 1400 K in 9 ps and then to 100 K, and relaxed it. r²SCAN at 500 eV (PAW, Γ point, dipole correction) then relaxed it for up to 12 steps, towards 0.12 eV/Å. Atoms tagged 0 stayed where the potentials put them, and those tagged 2 moved as one body. The undoped stacks' and crystalline oxides' values were calculated beforehand in the DFT code, with the same PAW files. A threshold shift is the vacuum step of a blank, which is the same stack with a layer of HfO₂, less this stack's.", "check_against_measurements": "This method missed its check: for six elements, differences between mean shifts were 0.32 V off, where 0.25 was allowed and predicting no change gives 0.44. That supports a large change's direction, and not its size. The other quantities are unchecked. No measured shift was compared for Pa.", "limits": "There is no silicon channel, gate metal or fixed charge, and the layer was put at the interface by hand. The potentials have no explicit long-range electrostatics. PET-MAD's energies favour large dipoles more than r²SCAN's do, so it probably exaggerates differences between layers. The slab's free faces can set its gap. The melt's height is fixed by an assumed volume for each oxide, which the added thickness mostly repeats.", "note": "This is one small glass. Its step scatters from glass to glass by 0.6 to 1.2 V, depending on the layer, so only the mean of many is a prediction. A state's shares are as the DFT code divides it among the atoms, and another division would give other shares.", "zero_of_the_shifts": "The blank only adds HfO₂ to HfO₂, which should shift nothing, yet its vacuum step lies 0.26 ± 0.05 V from that of the stack with no layer, for an unknown cause. So the zero of these shifts is unsure by about that much, and those from the blank were mostly more negative than the measured ones.", "threshold_shift_of_all_cells_V": {"mean": -0.263, "standard_error": 0.056, "cells": 127, "mean_from_the_stack_with_no_layer": 0.001}, "r2SCAN": {"vacuum_step_hafnia_less_silica_eV": -0.102, "slab_gap_eV": 2.4, "highest_filled_state_shares": {"O": 0.95, "Si": 0.0, "Hf": 0.05, "Pa": 0.01}, "lowest_empty_state_shares": {"O": 0.1, "Si": 0.0, "Hf": 0.0, "Pa": 0.89}, "threshold_shift_V": -1.448, "largest_force_left_eV_per_angstrom": 0.947, "dopants": {"Pa": {"effective_coordination_number": 5.47, "oxygen_bond_angstrom": 2.173, "share_of_its_oxygens_on_Si": 0.29, "share_of_its_oxygens_on_Hf": 0.52}}, "Si_O_Si_bridges": 43, "oxygens_on_one_Si": 10, "O_O_bonds": 0}, "structure_from_the_learned_potentials": {"cell_angstrom": [10.5, 10.5, 30.0], "elements": "O O Si O O O O O O O Si O O O Si Si O O Si Si O O Si Si O O Si O Si Si O Si Si Si Si Si O Si Si O Si O Si O O O O O Si O O O O O O Si O O O O O O O Si O O Si O O O O O Hf O O Hf O O O O O Hf Hf Hf O Hf O O O O Hf O O O Hf O O Hf Hf O O O O O O O Hf O O O Hf Hf Hf O O O O O O O O Hf O O O Hf Hf Hf O Hf O Hf O O Hf O O O O Hf Hf Hf O O O O Pa O O Pa O O O Pa O O O Pa O O Pa O Pa Pa O O O Pa O O O O", "tags": "0101110100101101000010010111110001110000000001010000111101111101111110002112122122111122222122111122112112122111211221212211211212222112112212211111111111111111111111111111", "positions_angstrom": [[8.918, 8.432, 8.645], [3.86, 8.891, 12.644], [9.775, 1.052, 7.411], [7.91, 10.129, 10.297], [9.795, 8.65, 11.202], [9.748, 9.492, 13.767], [4.837, 8.443, 8.243], [8.139, 4.397, 15.544], [6.283, 1.078, 8.859], [0.777, 1.049, 6.824], [9.92, 8.263, 12.784], [5.702, 6.305, 5.814], [0.761, 0.758, 11.6], [4.669, 6.423, 10.19], [7.134, 6.383, 6.687], [3.198, 0.831, 15.224], [3.78, 4.45, 5.559], [2.109, 9.531, 5.699], [1.842, 8.138, 6.54], [5.511, 2.351, 8.213], [10.258, 8.039, 18.963], [2.535, 3.349, 7.513], [4.111, 5.93, 6.21], [9.35, 4.383, 10.656], [6.579, 3.515, 7.99], [7.068, 1.715, 14.358], [0.281, 1.65, 10.292], [4.592, 4.189, 11.729], [1.971, 1.151, 12.644], [8.536, 8.65, 10.196], [4.159, 5.885, 7.834], [8.142, 3.76, 7.712], [2.794, 3.078, 9.082], [0.852, 3.463, 14.005], [3.701, 5.259, 10.894], [0.974, 5.894, 12.124], [8.94, 2.442, 7.112], [2.239, 0.499, 6.397], [9.228, 8.556, 7.054], [8.087, 7.658, 6.285], [5.133, 6.892, 8.677], [8.111, 5.044, 6.687], [3.501, 2.99, 6.249], [4.367, 2.756, 9.282], [4.866, 2.257, 6.739], [10.012, 2.918, 10.967], [2.849, 6.98, 5.891], [6.418, 6.354, 13.087], [3.508, 9.333, 8.572], [3.264, 0.193, 7.678], [6.653, 6.576, 8.229], [2.259, 8.384, 8.109], [0.797, 7.379, 12.804], [2.572, 5.94, 11.856], [1.914, 2.725, 13.014], [4.045, 9.977, 11.498], [0.204, 7.961, 6.597], [2.701, 4.486, 9.865], [6.874, 1.979, 11.278], [4.261, 1.764, 14.418], [7.554, 7.466, 10.788], [2.398, 1.501, 16.417], [8.663, 4.085, 9.223], [6.689, 0.652, 10.385], [3.312, 9.577, 10.126], [0.028, 5.538, 10.804], [7.659, 6.456, 12.078], [1.707, 2.059, 9.638], [8.138, 4.946, 11.618], [9.102, 10.183, 6.802], [2.8, 1.732, 5.466], [9.939, 0.973, 9.031], [10.172, 8.172, 24.107], [8.282, 8.187, 20.449], [10.116, 0.558, 19.049], [6.671, 2.924, 24.11], [8.523, 2.957, 20.341], [1.424, 4.217, 24.481], [3.171, 1.449, 22.72], [4.912, 5.42, 20.89], [10.17, 9.423, 22.524], [3.171, 2.923, 24.107], [5.034, 1.405, 19.079], [5.848, 9.53, 17.015], [3.55, 5.992, 14.619], [8.359, 1.508, 18.996], [8.422, 1.778, 24.534], [3.171, 6.7, 22.722], [6.672, 6.699, 22.721], [8.42, 9.467, 24.482], [8.422, 5.586, 23.009], [4.957, 0.23, 20.88], [10.172, 6.701, 22.718], [1.42, 1.776, 24.532], [1.363, 1.37, 18.128], [6.613, 5.593, 19.03], [2.096, 0.316, 14.041], [10.245, 4.198, 20.448], [3.172, 8.173, 24.109], [4.921, 1.777, 24.533], [0.074, 0.187, 16.53], [4.927, 2.906, 20.559], [10.171, 1.45, 22.721], [5.542, 1.078, 16.963], [8.407, 5.474, 20.888], [4.922, 7.027, 24.534], [4.771, 6.679, 19.257], [6.67, 9.422, 22.525], [10.17, 4.174, 22.527], [2.774, 7.607, 19.592], [8.308, 6.747, 19.009], [6.592, 9.283, 20.36], [6.673, 8.172, 24.108], [8.336, 1.954, 16.95], [6.9, 0.134, 18.845], [4.917, 4.217, 24.482], [8.418, 4.219, 24.484], [3.146, 1.994, 18.997], [6.672, 1.45, 22.722], [3.512, 4.968, 18.769], [8.424, 7.026, 24.534], [4.921, 0.336, 23.009], [4.494, 9.867, 18.633], [1.428, 10.214, 20.936], [3.171, 4.173, 22.524], [3.016, 3.778, 20.35], [6.637, 4.108, 20.389], [1.42, 0.337, 23.006], [4.971, 8.105, 20.682], [4.921, 5.587, 23.009], [4.92, 9.467, 24.482], [8.42, 0.338, 23.009], [6.671, 4.172, 22.526], [1.456, 5.222, 20.903], [3.27, 9.432, 20.29], [1.419, 9.467, 24.48], [4.363, 3.287, 16.717], [8.37, 0.187, 20.879], [3.171, 9.421, 22.524], [10.171, 2.923, 24.11], [10.041, 9.527, 20.387], [1.42, 5.587, 23.009], [1.42, 7.026, 24.534], [1.991, 9.892, 18.5], [3.688, 7.187, 17.162], [5.685, 8.041, 15.471], [10.036, 4.651, 16.674], [1.46, 4.114, 15.371], [8.588, 6.602, 16.86], [3.372, 5.004, 16.524], [0.409, 4.803, 13.188], [1.256, 5.892, 17.234], [6.447, 8.029, 18.475], [1.597, 7.978, 17.732], [8.765, 7.119, 13.127], [3.424, 0.944, 11.9], [5.804, 4.059, 14.332], [5.567, 2.657, 12.893], [9.637, 5.157, 18.738], [6.582, 2.806, 18.682], [9.133, 0.557, 15.256], [10.167, 2.471, 14.458], [3.503, 8.048, 14.625], [7.008, 6.319, 15.244], [3.968, 9.938, 15.696], [0.173, 2.978, 17.59], [1.147, 2.83, 20.031], [6.431, 2.867, 16.206], [5.737, 5.47, 16.552], [7.662, 9.81, 16.154], [5.581, 10.268, 11.177], [1.679, 8.169, 15.576]]}, "structure_after_r2SCAN": {"cell_angstrom": [10.5, 10.5, 30.0], "elements": "O O Si O O O O O O O Si O O O Si Si O O Si Si O O Si Si O O Si O Si Si O Si Si Si Si Si O Si Si O Si O Si O O O O O Si O O O O O O Si O O O O O O O Si O O Si O O O O O Hf O O Hf O O O O O Hf Hf Hf O Hf O O O O Hf O O O Hf O O Hf Hf O O O O O O O Hf O O O Hf Hf Hf O O O O O O O O Hf O O O Hf Hf Hf O Hf O Hf O O Hf O O O O Hf Hf Hf O O O O Pa O O Pa O O O Pa O O O Pa O O Pa O Pa Pa O O O Pa O O O O", "tags": "0101110100101101000010010111110001110000000001010000111101111101111110002112122122111122222122111122112112122111211221212211211212222112112212211111111111111111111111111111", "positions_angstrom": [[8.918, 8.432, 8.645], [3.852, 9.018, 12.663], [9.775, 1.052, 7.411], [7.796, 10.09, 10.312], [9.779, 8.688, 11.14], [9.59, 9.626, 13.657], [4.837, 8.443, 8.243], [7.958, 4.708, 15.444], [6.283, 1.078, 8.859], [0.777, 1.049, 6.824], [9.867, 8.366, 12.736], [5.702, 6.305, 5.814], [0.654, 0.735, 11.538], [4.666, 6.438, 10.178], [7.134, 6.383, 6.687], [3.111, 0.932, 15.087], [3.78, 4.45, 5.559], [2.109, 9.531, 5.699], [1.842, 8.138, 6.54], [5.511, 2.351, 8.213], [9.877, 8.122, 18.812], [2.535, 3.349, 7.513], [4.111, 5.93, 6.21], [9.356, 4.436, 10.642], [6.579, 3.515, 7.99], [6.969, 1.794, 14.226], [0.256, 1.689, 10.261], [4.549, 4.2, 11.658], [1.845, 1.196, 12.554], [8.503, 8.658, 10.17], [4.159, 5.885, 7.834], [8.142, 3.76, 7.712], [2.794, 3.078, 9.082], [0.781, 3.575, 13.924], [3.669, 5.296, 10.858], [0.972, 6.039, 12.092], [8.94, 2.442, 7.112], [2.239, 0.499, 6.397], [9.228, 8.556, 7.054], [8.087, 7.658, 6.285], [5.133, 6.892, 8.677], [8.111, 5.044, 6.687], [3.501, 2.99, 6.249], [4.367, 2.756, 9.282], [4.866, 2.257, 6.739], [10.043, 2.983, 10.951], [2.849, 6.98, 5.891], [6.358, 6.466, 12.979], [3.508, 9.333, 8.572], [3.264, 0.193, 7.678], [6.653, 6.576, 8.229], [2.259, 8.384, 8.109], [0.789, 7.533, 12.78], [2.556, 6.06, 11.776], [1.689, 2.766, 12.865], [4.032, 10.098, 11.524], [0.204, 7.961, 6.597], [2.672, 4.502, 9.839], [7.063, 2.12, 11.187], [4.107, 1.973, 14.332], [7.534, 7.466, 10.723], [2.33, 1.481, 16.34], [8.663, 4.085, 9.223], [6.729, 0.759, 10.396], [3.43, 9.608, 10.124], [0.016, 5.614, 10.801], [7.64, 6.495, 12.029], [1.701, 2.063, 9.631], [8.15, 4.991, 11.604], [9.102, 10.183, 6.802], [2.8, 1.732, 5.466], [9.939, 0.973, 9.031], [9.78, 8.546, 23.843], [7.891, 8.51, 20.214], [9.71, 0.685, 18.714], [6.28, 3.298, 23.845], [8.146, 3.244, 20.185], [1.033, 4.591, 24.217], [2.78, 1.823, 22.456], [4.581, 5.729, 20.673], [9.779, 9.798, 22.259], [2.78, 3.297, 23.843], [4.575, 1.769, 18.644], [5.615, 9.746, 16.856], [3.222, 6.102, 14.59], [8.016, 1.77, 18.882], [8.03, 2.152, 24.27], [2.78, 7.074, 22.458], [6.281, 7.073, 22.457], [8.029, 9.841, 24.217], [8.031, 5.961, 22.744], [4.574, 0.579, 20.576], [9.781, 7.075, 22.454], [1.029, 2.15, 24.268], [1.068, 1.244, 17.854], [6.184, 5.841, 18.75], [1.987, 0.39, 13.949], [9.886, 4.5, 20.21], [2.78, 8.547, 23.844], [4.53, 2.151, 24.269], [-0.159, 0.582, 16.213], [4.547, 3.232, 20.147], [9.78, 1.824, 22.457], [5.462, 1.293, 16.614], [8.05, 5.806, 20.588], [4.531, 7.401, 24.269], [4.39, 6.978, 19.131], [6.279, 9.796, 22.261], [9.779, 4.548, 22.263], [2.473, 7.842, 19.442], [7.909, 7.018, 18.806], [6.206, 9.634, 20.155], [6.282, 8.546, 23.844], [8.316, 2.46, 16.773], [6.526, 0.438, 18.614], [4.526, 4.592, 24.218], [8.027, 4.593, 24.219], [2.591, 1.98, 19.039], [6.28, 1.824, 22.457], [3.001, 5.172, 18.635], [8.033, 7.4, 24.27], [4.53, 0.71, 22.744], [4.123, 10.208, 18.29], [1.035, 10.492, 20.634], [2.78, 4.547, 22.259], [2.534, 3.96, 20.266], [6.264, 4.386, 20.133], [1.029, 0.711, 22.742], [4.585, 8.466, 20.467], [4.53, 5.961, 22.745], [4.53, 9.841, 24.218], [8.029, 0.712, 22.744], [6.28, 4.546, 22.261], [1.035, 5.623, 20.591], [2.914, 9.791, 20.023], [1.028, 9.842, 24.215], [4.168, 3.29, 17.145], [8.033, 0.51, 20.619], [2.78, 9.796, 22.26], [9.78, 3.297, 23.845], [9.665, 9.744, 20.145], [1.029, 5.961, 22.745], [1.029, 7.401, 24.269], [1.584, 9.83, 18.237], [3.374, 7.212, 17.035], [5.43, 8.124, 15.417], [9.782, 4.314, 16.494], [1.501, 3.909, 15.339], [7.998, 7.122, 16.691], [3.126, 5.019, 16.494], [0.467, 5.009, 13.236], [0.9, 5.904, 16.832], [6.063, 8.313, 18.345], [1.22, 7.845, 17.684], [8.739, 7.188, 13.068], [3.295, 1.039, 11.824], [5.782, 4.046, 14.058], [5.521, 2.611, 12.729], [9.145, 5.268, 18.338], [6.366, 3.046, 18.41], [8.818, 0.766, 15.028], [9.919, 2.851, 14.429], [3.236, 8.137, 14.599], [6.839, 6.569, 15.143], [3.919, 10.063, 15.472], [0.272, 3.185, 17.826], [0.758, 3.067, 20.418], [6.166, 3.163, 16.099], [5.406, 5.329, 16.192], [7.471, 10.048, 16.016], [5.546, 10.664, 11.375], [1.486, 8.461, 15.594]]}, "run_times": ["melt and quench of 2 cells with the learned potential PET-MAD, 64 runs (172 atoms): 2,159 to 5,336 s each on 4 vCPUs (AMD EPYC, Intel Xeon).", "r²SCAN relaxation, 128 runs (172 atoms): 265 to 5,356 s each on 16 vCPUs (AMD EPYC, Intel Xeon).", "HSE06 single point, 4 runs (172 atoms): 489 to 1,378 s each on 16 vCPUs (AMD EPYC, Intel Xeon)."]}